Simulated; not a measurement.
{"formula": "SrYB12", "space_group": "Fm-3m", "property": "Bader charges", "method": {"name": "r²SCAN, with Bader's analysis of the density", "program": "our DFT code", "known_error": "In our tests on over 100 crystals, our DFT code's and VASP's mean charges of an element differed by 0.01 e in the median, and by about 0.3 e at most, in perchlorates, where our DFT code's match a calculation with all the electrons."}, "notes": ["A Bader charge is not an oxidation state: in a salt it's usually smaller, and in an alloy it also counts how the atoms share the space.", "Our own script averages the atoms' charges, and gives any maximum of the density on a bond between two like atoms of a non-metal or metalloid to those atoms.", "Electrons between the atoms, as in an electride, count as an atom's unless the density has a maximum there."], "values": {"mean_charges_e": {"Sr": 1.5, "Y": 1.97, "B": -0.29}, "mean_basin_volumes_Å3": {"Sr": 16.2, "Y": 15.4, "B": 9.1}}, "structure": {"cell": {"a": 8.266}, "sites": [["Sr", "4a", 0, 0, 0], ["Y", "4b", 0.5, 0.5, 0.5], ["B", "48g", 0.1003, 0.25, 0.25]], "relaxed_in": "r²SCAN", "starting_structure": "a calculated one from the Alexandria database"}, "ground_state": {"method": "r²SCAN", "program": "our DFT code", "energy_above_hull_meV_per_atom": 2, "magnetic_order": "none"}, "run_times": {"this_property": ["Our DFT code, r²SCAN single point with Bader charges (14 atoms, 9×9×9 k-mesh): 20 s on 4 vCPUs (AMD EPYC)."]}}